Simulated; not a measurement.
{"formula": "CaC2O2N2", "space_group": "R3c", "property": "dielectric response", "method": {"name": "r²SCAN perturbation theory, at 0 K", "program": "dft", "known_error": "In our tests against measurements, in r²SCAN, electronic permittivities of main-group and closed-shell compounds were typically 4% too high (65 crystals), and static ones under 20 were 4% off (85, mostly measured at room temperature)."}, "notes": ["The indices and the reflectance, at normal incidence, hold well below the gap and above the vibrations, and the polarisability is by Clausius and Mossotti's relation. A single permittivity is a mean over directions, and the single index and the reflectance follow from the mean electronic permittivity. The principal indices are listed lowest first, and the birefringence is their spread.", "Tensors have x along a and y in the plane of a and b, and a Born tensor is that of the atom at its site's listed position, with a row for each direction of the field. An element's sites are numbered in the structure's order.", "The listed frequencies are harmonic, at Γ and transverse, with each degenerate set given once. Stability away from Γ wasn't calculated.", "The static permittivity is for a cell that keeps its shape, so it leaves out any part from a piezoelectric strain.", "The remaining notes are on the crystal's structure and ground state.", "The gap in r²SCAN is typically 20 to 30% too narrow, by our tests."], "caution": "Some of these results are doubtful; see the notes after them.", "structure": {"cell": {"a": 11.503, "c": 12.074}, "sites": [["Ca", "18b", 0.0063, 0.3585, 0], ["C", "18b", 0.122, 0.0158, 0.1428], ["C", "18b", 0.1307, 0.0441, 0.883], ["O", "18b", 0.1261, 0.4242, 0.8152], ["O", "18b", 0.1663, 0.4086, 0.5448], ["N", "18b", 0.0165, 0.1263, 0.6417], ["N", "18b", 0.0461, 0.1353, 0.3842]], "relaxed_in": "r²SCAN", "starting_structure": "a calculated one from the Materials Project"}, "values": {"static_permittivity": 9.82, "electronic_permittivity": 3.14, "ionic_permittivity": 6.68, "refractive_index": 1.77, "principal_refractive_indices": [1.563, 1.869, 1.869], "birefringence": 0.306, "reflectance_below_the_gap": 0.078, "electronic_polarisability_Å3_per_formula_unit": 7.64, "static_permittivity_tensor": [[10.5, 0, 0], [0, 10.5, 0], [0, 0, 8.52]], "electronic_permittivity_tensor": [[3.49, 0, 0], [0, 3.49, 0], [0, 0, 2.44]], "born_charges_e": [{"site": "Ca", "mean": 2.61, "tensor": [[2.78, -0.11, -0.14], [0.46, 2.8, -0.17], [-0.02, 0.02, 2.26]]}, {"site": "C1", "mean": 1.87, "tensor": [[3.18, 0.2, 0.1], [0.23, 1.94, 0], [0.01, 0, 0.51]]}, {"site": "C2", "mean": 1.85, "tensor": [[2.97, 0.49, -0.06], [0.34, 2.11, -0.02], [-0.02, 0.01, 0.47]]}, {"site": "O1", "mean": -1.71, "tensor": [[-1.36, -0.67, -0.06], [-0.8, -2.65, 0.02], [-0.06, -0.08, -1.14]]}, {"site": "O2", "mean": -1.66, "tensor": [[-1.27, -0.4, 0.12], [-0.33, -2.75, 0.03], [0.12, 0.05, -0.98]]}, {"site": "N1", "mean": -1.47, "tensor": [[-2.37, -0.31, 0.02], [-0.28, -1.49, -0.02], [0, 0.02, -0.55]]}, {"site": "N2", "mean": -1.49, "tensor": [[-2.5, -0.04, -0.04], [-0.17, -1.4, 0.02], [-0.04, -0.01, -0.58]]}], "infrared_active_frequencies_cm-1": [49, 78, 101, 118, 140, 149, 156, 158, 162, 172, 185, 202, 206, 222, 229, 236, 243, 249, 254, 263, 271, 289, 297, 322, 335, 452, 453, 481, 490, 617, 618, 629, 631, 718, 726, 743, 757, 791, 806, 810, 824, 827, 860, 1004, 1018, 1153, 1153, 1155, 1156, 1261, 1264, 1415, 1436, 1444, 1471, 1489, 1512, 1519, 1522, 1545, 1581], "permittivity_that_each_adds": [1.05, 0.33, 0.0, 1.58, 0.07, 0.2, 0.0, 0.04, 0.18, 0.23, 0.02, 0.28, 0.46, 0.02, 0.14, 0.01, 0.21, 0.04, 0.78, 0.04, 0.25, 0.07, 0.1, 0.02, 0.03, 0.0, 0.0, 0.01, 0.01, 0.0, 0.0, 0.0, 0.01, 0.0, 0.0, 0.0, 0.0, 0.0, 0.0, 0.0, 0.0, 0.04, 0.0, 0.0, 0.0, 0.0, 0.0, 0.03, 0.0, 0.0, 0.0, 0.08, 0.02, 0.09, 0.05, 0.02, 0.13, 0.0, 0.04, 0.0, 0.0], "other_optical_frequencies_cm-1": [87, 116, 159, 179, 217, 227, 255, 288, 318, 719, 726, 746, 759, 845, 850, 1007, 1020, 1258, 1266, 1566, 1590], "highest_polar_longitudinal_frequency_cm-1": 1613}, "ground_state": {"method": "r²SCAN", "program": "dft", "energy_above_hull_meV_per_atom": 6, "magnetic_order": "none"}, "notes_on_the_results": {"notes": ["Of the 6.68 that the ions add to the mean permittivity, 1.58 comes from the vibration at 118 cm⁻¹ (kinetic energy 60% Ca, 15% O, 15% N and 11% C), 1.05 from that at 49 cm⁻¹ (44% O, 34% Ca, 11% N and 11% C) and 0.78 from that at 254 cm⁻¹ (39% Ca, 29% N and 23% O). The polar vibrations' mean frequency, weighted by what each adds and taken over inverse squares, is 99 cm⁻¹.", "The lowest optical vibration's kinetic energy is 44% O, 34% Ca, 11% N and 11% C, and the highest one's 77% C and 22% O.", "The stiffness against its softest strain is too small, or too uncertain, to tell whether the structure is mechanically stable."]}, "run_times": {"this_property": ["r²SCAN DFPT Γ-point phonons, permittivity and Born charges with their ground state (42 atoms, 3×3×3 k-mesh, further k-points of its own for the field's response): 2.7 min on 16 vCPUs (AMD EPYC)."]}}